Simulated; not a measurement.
{"film": "amorphous In–Ga–Zn oxide (In:Ga:Zn = 2:3:1)", "defect": "an oxygen vacancy", "method": "Plane-wave PAW DFT in VASP 6.6.1, with the potentials In_d, Ga_d_GW, Zn, O and H, at 450 eV, in a periodic amorphous cell of about 72 metal atoms, made self-consistent at the one k-point (¼, ¼, ¼). Each run begins with a rough one in PBEsol, which in a charged cell gives a BRMIX warning, as it starts from neutral atoms. Every run is a single point at a structure that r²SCAN relaxed in our DFT code, in a cell that a learned potential had quenched. A defect's structure is a minimum from a search about one site. It needn't be the lowest there, nor its charge the stable one. The cell has one defect for about 100 O, and a uniform background cancels any charge. Its O are matched to the perfect film's by the least movement, which also names any vacant site, and a distance from the defect is from the nearest of that site and its H. r²SCAN and LAK are meta-GGAs, and HSE06 is a screened hybrid. A shift is a core electron's binding energy, as XPS sees it, less its element's mean in the perfect cell. An initial-state shift has no hole, and is that of the depth of r²SCAN's 1s level, for the metals too. A shift with the hole comes from the cost in total energy of taking an electron from one atom's O 1s, In 3d, Ga 2p or Zn 2p shell and out of the cell, while the valence electrons relax, without spin, and the atoms and the other core electrons are held. That cost less the 1s level's depth is set against its mean over eight O, or two atoms of that metal, drawn at random from the perfect cell, and the difference is added to the initial-state shift. A defect's cell is aligned with the perfect one on the levels of the half of the atoms that lie furthest from the defect. The atoms described are any hydroxyl's O, the nearest metal to any H on metal and, where electrons are trapped, the nearby metal or pair of metals whose spheres gain most s electrons in r²SCAN. Beside an H, those must also match the metals that hold the electrons in our DFT code. If that leaves no O or no metal, the most changed one is added, which is that within 4 Å whose 1s level the defect moves most, up or down. In, Ga and Zn count as bonded to O within 2.65, 2.35 and 2.5 Å, and to H within 2.45, 2.2 and 2.25, and H to O within 1.3.", "film's_making": "The film is modelled by 8 cubic, periodic and stoichiometric cells of 174 atoms, with no surface and no hydrogen of their own. A learned potential cooled each from a melt, at 10 K/ps from 1,900 to 700 K, at no pressure. r²SCAN relaxed the cells to zero pressure, though a cube keeps a shear stress of about 1 GPa, and aged them: it put a vacancy (neutral, and +2) or a proton at each O, or a hydride beside each metal atom, relaxed, undid that and relaxed again, and kept any form that was over 0.04 eV lower with no O–O or metal–metal bond. A wider search can still find lower ones. A sputtered or ALD film isn't made so, and its structure may differ.", "known_errors": "An initial-state shift can have the wrong sign beside a defect: in our first 450 or so defects, r²SCAN's hole added 0.4 to 1.0 eV at a hydroxyl, and took 0.3 to 1.0 eV from a metal with trapped electrons, 0.2 ± 0.1 from a hydride's metal and 0.1 ± 0.2 from an O beside a vacancy. Beside a charged defect that was alone, with no free carriers, the shifts would be roughly 0.2 eV higher for each positive charge and lower for each negative one, which can be 100% of them, and that isn't added. The few drawn atoms leave the zero of the shifts with a hole unsure by about 0.04 eV, or 8% of a shift of 0.5 eV. In five defects' cells, a cutoff of 600 eV or four k-points moved r²SCAN's shifts by at most 0.01 eV, or 2% of their mean size. Between gases, such shifts were within about 5% of those of PySCF with all electrons, though each metal had only two or three gases. No larger cell was tried, and no second code has repeated a film.", "lab_check": "Against hydroxyls' measured O 1s shifts in eight crystalline hydroxides and oxyhydroxides, r²SCAN's were 14% (0.16 eV) off on average, mostly too small, which passes our bar of 25%. LAK's and HSE06's were 12% off. In amorphous InGaZnO₄, ZnGa₂O₄ and ZnAl₂O₄, seven separations of O 1s from a metal's line, less the same in that metal's own oxide, were 92% (0.23 eV) off in r²SCAN, which misses that bar, though the sources themselves scatter by 0.1 to 0.3 eV. The shifts of metal–metal bonds in GaSe and InSe had the right sign and were 33% too small, but are too few for a test. No shift at a vacancy or a hydride was checked.", "series": "XPS shifts: oxygen vacancies in amorphous In–Ga–Zn oxide (In:Ga:Zn = 2:3:1)", "cell": {"name": "cell 2, site 132", "atoms_with_no_defect": "In24 Ga36 Zn12 O102", "side_Å": 12.98, "film's_density_g/cm³": 5.81}, "charge": "+2", "metals_about_the_vacant_site_in_the_perfect_film": "InGaZn", "atoms_within_4_Å_of_the_defect_or_described_below,_by_their_numbers_in_this_cell,_xyz_in_Å": "the vacant site: 0.00 0.00 0.00; In 16: -1.10 -2.20 -1.41; Zn 64: -1.19 0.15 2.63; O 159: -0.93 2.57 -0.98; O 161: 2.52 -0.55 -1.53; Ga 56: 2.85 0.99 -0.50; O 167: 0.26 1.43 2.72; O 160: -2.54 -2.03 0.01; In 15: -2.36 2.24 0.49; O 129: 0.32 -3.30 -0.11; O 155: -1.28 -1.77 2.62; O 98: 0.61 -2.26 -2.53; Ga 58: 0.76 3.28 -0.79; O 101: 3.00 1.18 1.28; Zn 71: 0.13 -2.95 1.85; O 74: 2.19 2.35 -1.50; O 153: -2.86 0.84 1.99; O 72: -3.45 0.84 -0.74; Ga 59: 1.71 -0.81 -3.29", "about_this_form": ["The film doesn't go back once this defect is undone, so its changes include a lasting rearrangement."], "atoms": [{"line": "O 1s of atom 101", "is": "the most changed O within 4 Å", "neighbours_(and_how_many_O_each_metal_has)": "Ga at 1.79 Å (4 O), In at 2.09 Å (6 O)", "from_the_defect_Å": 3.47, "in_the_perfect_film": "Ga at 1.79 Å (4 O), In at 2.06 Å (6 O)", "moved_from_there_Å": 0.49, "initial-state_shift_in_r²SCAN_eV": -0.42, "of_which_the_change_from_the_perfect_film_eV": 0.68, "shift_with_the_hole_eV": {"r²SCAN": -0.4, "LAK": -0.39, "HSE06": -0.42}}, {"line": "Ga 2p of atom 56", "is": "the most changed metal within 4 Å", "neighbours": "O at 1.79, 1.82, 1.88 and 1.96 Å; nearest metal In at 2.93 Å", "from_the_defect_Å": 3.06, "in_the_perfect_film": "O at 1.79, 1.88, 1.89 and 1.90 Å; nearest metal Ga at 2.97 Å", "moved_from_there_Å": 1.19, "initial-state_shift_in_r²SCAN_eV": 0.42, "of_which_the_change_from_the_perfect_film_eV": 0.55, "shift_with_the_hole_eV": {"r²SCAN": 0.49, "LAK": 0.45, "HSE06": 0.51}}], "other_atoms_within_4_Å": {"columns": "the atom (and its neighbours), its distance from the defect in Å, its initial-state shift in r²SCAN, and the change in that from the perfect film, in eV", "rows": ["In 16 (5 O) 2.84 0.52 0.28", "Zn 64 (4 O) 2.89 0.27 0.43", "O 159 (In2Ga) 2.90 -0.11 0.31", "O 161 (InGa2) 3.00 0.39 0.09", "O 167 (In2GaZn) 3.09 -0.20 -0.44", "O 160 (In2Ga2) 3.25 0.23 0.03", "In 15 (5 O) 3.29 0.26 0.33", "O 129 (In2GaZn) 3.32 0.24 0.10", "O 155 (InGaZn2) 3.41 0.41 0.26", "O 98 (InGa2) 3.45 0.20 0.16", "Ga 58 (4 O) 3.46 -0.40 0.16", "Zn 71 (4 O) 3.48 0.12 -0.01", "O 74 (Ga3) 3.54 0.45 0.49", "O 153 (InGaZn, was In2GaZn) 3.58 -0.05 0.28", "O 72 (In2Ga) 3.62 0.24 0.39", "Ga 59 (5 O) 3.79 0.22 0.05"]}, "initial-state_shifts_in_r²SCAN_of_the_cell's_101_O": {"mean_change_from_the_perfect_film_of_the_11_within_4_Å_eV": 0.21, "greatest_eV": {"here": 1.43, "at_the_same_sites_in_the_perfect_film": 1.0}, "number_over_+0.8_eV": {"here": 3, "at_the_same_sites_in_the_perfect_film": 1}}, "rough_addition_to_the_shifts_beside_the_defect_if_it_were_alone,_with_no_background_or_free_carriers,_as_a_point_charge_in_the_film's_calculated_static_permittivity_eV": 0.4, "mean_seconds_for_one_hole_on_16_vCPUs,_with_the_last_two_starting_from_r²SCAN's_orbitals": {"the start in PBEsol": 286, "r²SCAN": 428, "LAK": 554, "HSE06": 2818}, "run_times": ["r²SCAN ground state, with core levels and field gradients, in VASP, 2 runs (173 to 174 atoms): 697 to 757 s each on 16 vCPUs (AMD EPYC).", "single points with a core hole in r²SCAN, then LAK, then HSE06, in VASP, 2 runs (173 atoms): 3,901 to 4,272 s each on 16 vCPUs (AMD EPYC, Intel Xeon).", "LAK ground state, with core levels and field gradients, in VASP (173 atoms): 1,024 s on 16 vCPUs (AMD EPYC).", "HSE06 ground state, with core levels and field gradients, in VASP (173 atoms): 3,589 s on 16 vCPUs (AMD EPYC)."]}